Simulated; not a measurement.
{"formula": "UTiF6", "space_group": "Immm", "property": "magnetic ordering temperature, exchange couplings and magnons", "method": {"name": "r²SCAN+U (U = 1 eV on uranium and 1.4 eV on Ti) fit to collinear orders' energies, with a classical Monte Carlo", "program": "The DFT code and UppASD 6.0.2", "known_error": "On oxides and fluorides with a U it was mostly too low, and came within a quarter of the measured ordering temperature for 7 of 9 in our first test but only 1 of 11 in a second, where it gave 0.1 to 2 times the measured one, and it was far too high for a ferromagnetic iodide."}, "notes": ["The couplings are from the energies of collinear orders, with the relaxed crystal held. 26 runs were made, in cells of up to 32 atoms. The k-meshes have 36 to 125 points.", "The Curie–Weiss temperature is much rougher than an ordering temperature, and can have the wrong sign where couplings compete.", "With a U the couplings and magnons may still be too strong. Classical spins order too low, which can hide that in the temperature.", "The remaining notes are on the crystal's structure and ground state.", "The ground state's moments on uranium are the spins alone, without the orbital moments that spin–orbit coupling brings. The real moments on uranium, and their order, may be quite different, or they may vanish.", "An order of f orbitals can distort a crystal far more here than it really does.", "In our tests on five chlorides and bromides, the gap in r²SCAN with a U was up to 1.5 eV too narrow. We have tested no fluoride, whose gap may be several eV too narrow.", "With spin–orbit coupling a gap in r²SCAN+U is usually too narrow, so it needn't be nearer the real one than the gap without.", "r²SCAN+U can choose the wrong magnetic order, or give one to a crystal that really has none."], "caution": "Some of these results are doubtful; see the notes after them.", "structure": {"cell": {"a": 6.01, "b": 6.154, "c": 8.629}, "sites": [["U", "2a", 0, 0, 0], ["Ti", "2c", 0.5, 0.5, 0], ["F", "4i", 0, 0, 0.2675], ["F", "8n", 0.2735, 0.2681, 0]], "relaxed_in": "r²SCAN+U (U = 1 eV on uranium and 1.4 eV on Ti)", "starting_structure": "a calculated one from the Alexandria database"}, "values": {"curie_temperature_K": null}, "ground_state": {"method": "r²SCAN+U", "program": "dft", "energy_above_hull_meV_per_atom": 92, "magnetic_order": "ferromagnetic"}, "notes_on_the_results": {"notes": ["Because of the f moments of U, none of the figures below is given as a value.", "They are fitted to E = −Σ J e·e over pairs of unit vectors, so a positive J favours parallel spins. There are 14 couplings, out to 8.6 Å, which take in those of longer bonds. Of the couplings, 9 are too small to tell from none, and taken as none. The fit misses the energies by 0.06 meV per spin, where those energies span 8.6 meV per spin. The spins are U 3.0 and Ti 1.0 μB, by the orders' net moments. Spin–orbit coupling is left out, and the functional describes the f moments of U badly, so what follows may be far from the truth.", "The chief couplings in meV, each with the first atom's number of such neighbours: U–Ti +1.84 (4 at 4.31 Å), +0.61 (2 at 4.31 Å); Ti–Ti −0.16 (2 at 6.01 Å), −0.06 (8 at 6.09 Å), −0.14 (2 at 6.15 Å).", "All of one atom's couplings add up to: U +8.56, Ti +7.51 meV.", "In the model this order is stable against every small turn, so no spiral, canting or other order lies lower.", "In a classical Monte Carlo (UppASD) it orders at 20 K, against 31 K in mean field. The Curie–Weiss temperature is +19 K for these classical spins.", "Magnons, by UppASD's linear spin-wave theory without anisotropy: their band is 23 meV wide, and the stiffness D of ħω = Dq² is 20 meV Å², the geometric mean of three principal values that run from 9.2 to 31. That is an exchange stiffness A of 0.20 pJ/m.", "With the same couplings, quantum spins that all had one S would have mean-field and Curie–Weiss temperatures (S + 1)/S times as large as these classical ones. But the model's moments differ in size, and if the real spins do too, no such factor holds.", "The remaining notes are on the crystal's structure and ground state.", "The crystal's relaxation began in space group Fm-3m with 8 atoms in the primitive cell, and didn't keep that symmetry."]}, "run_times": {"this_property": ["r²SCAN+U single point, 19 runs (spin-polarised): from 21 s (16 atoms, 64 k-points) to 99 s (32 atoms, 36 k-points) on 16 vCPUs, summing to 13 min.", "r²SCAN+U single point, 7 runs (spin-polarised): from 39 s (8 atoms, 5×5×5 k-mesh) to 1.9 min (16 atoms, 72 k-points) on 4 vCPUs (Intel Xeon), summing to 9.8 min.", "UppASD, classical Heisenberg Monte Carlo temperature scan with the model's ground state and spin waves (2 spins and 12 couplings per cell, supercells of some thousands of spins): 17 s on 16 vCPUs (Intel Xeon).", "Together these used 4.1 vCPU-hours."]}}